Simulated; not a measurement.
{"property": "formation energy and charge levels of a defect in a 2D semiconductor or insulator", "host": "monolayer MoS₂ (2H)", "formula": "MoS2", "defect": "Sb on a site of S", "symbol": "Sb_S", "series": ["Atoms on a site of S, in monolayer MoS₂, with what is put in changing", "Monolayers with Sb on the site of an anion, with the host changing", "Sb_S in monolayer MoS₂, with the biaxial strain changing"], "method": "Plane-wave PAW DFT in our DFT code, on a free-standing monolayer that repeats only in its plane, with no symmetry and no vibrations. r²SCAN+rVV10 made 61 rough relaxations in a cell of 48 sites at one k-point, from different sites, remade bonds, random moves and net spins, and from the lowest neutral shapes among 120 relaxations in the learned potential PET-MAD and in another. r²SCAN+rVV10 relaxed the lowest few at each charge in the main cell of 108 sites at Γ, and HSE06, which has no dispersion here, relaxed the lowest few of those, and each charge's shape at the next. r²SCAN+rVV10 also tried HSE06's lowest. rev-vdW-DF2 relaxed only r²SCAN+rVV10's lowest, or failing that HSE06's. Each of these three functionals has its own lattice, which is held. Forces were brought under 0.025 eV/Å. The charges from −2 to +2 were tried. The screened hybrid is a single point on HSE06's structure. It is r²SCAN with a share of exact exchange that follows the sheet's calculated screening, from 6% at short range to 100% at long range. Spin–orbit coupling is only in the values that name it, which are single points with any moment along the normal. Each listed charge's lowest state in the main cell was tested by our DFT code's search for lower electronic states. A charged cell is corrected to a lone defect by our own form of the dielectric-slab correction (after Komsa and others, Phys. Rev. X 4, 031044), with r²SCAN+rVV10's static polarisabilities and the far atoms' potentials.", "lab_check_and_known_error": "This kind missed its lab check for levels, sites and ionisation energies, and passed it for the type of doping. The levels were measured by tunnelling in Mo and W dichalcogenides on substrates, while these sheets are free, and are themselves uncertain by 0.1 to 0.35 eV. With spin–orbit shifts added, HSE06's one-electron levels missed 21 measured depths by 0.30 eV on average (14% of the gap, against a mark of 10%), mostly by being shallower, and ordered 87% of clearly different pairs rightly. Its charge transition levels missed 12 by 0.29 eV (15%), the screened hybrid's by 0.27 (14%), and both ordered only 55% rightly. HSE06 had the measured type of doping in 24 of 26 cases, and the site, shape or spin in 10 of 14, some of them measured on thicker crystals, and two hosts' ionisation energies missed by 3% on average. Before doubtful measurements were set aside those were 25 of 29, 10 of 15 and, for three hosts, 6%. No formation energy was checked against a measurement. In r²SCAN+rVV10, and mostly in Mo and W dichalcogenides, a cell about twice as large moved formation energies and levels by 0.02 eV on average (under 1% of the mean energy or gap), though a shallow carrier's can move by 0.2. In that functional VASP repeated 49 formation energies to 0.02 eV on average (0.7% of their mean size), and 99 levels to under 0.01 eV (0.3% of the gap). In 59 cases from across this kind, a search with three times the starts found an HSE06 state that was over 0.1 eV lower (4% of a typical gap) at 10 of 195 charges, by up to 0.85 eV, though at none in a Mo or W dichalcogenide.", "definitions": "A defect counts as named while its guests stay near their sites and no other atom leaves its own by most of a bond. Other defects of the same atoms, such as swaps, weren't searched in full. Charge transition levels are thermodynamic, between the lowest shapes and spins found at each charge, and include the weakly screened energy of charging a sheet in vacuum. Of the band gaps, only the screened hybrid's and G₀W₀'s have that energy too, so a level just beyond another method's edge (a negative depth) can be inside a free sheet's gap. The screened hybrid's depths can be a few tenths of an eV too large, as its gap is mostly wider than G₀W₀'s and lacks spin–orbit coupling. A substrate or a dielectric would narrow the gap, and make donors and acceptors shallower. A carrier spreads over the cell if its mean weight on the outer half of the atoms is over 60% of that on all. A charge that is only such a carrier isn't counted, and a method that doesn't hold a charge has no value for its levels. A defect that is positive at mid-gap acts as a donor, and one that is negative as an acceptor, while a neutral one may still be a deep trap. There two charges are given where a level lies within 0.1 eV, and a neutral defect's spread carrier counts as given up. The screening length is 2π times the in-plane polarisability. One-electron levels are Kohn–Sham eigenvalues above that method's valence band, aligned by the far atoms with no charge correction. They're among the ten bands on either side of the last filled one, less those that spread over the cell. Without spin or spin–orbit coupling each holds two electrons. HSE06's solid reservoirs have r²SCAN+rVV10's cells, which are scaled to its own minimum unless they hold layers, chains or molecules. In a limit that is rich in one of the host's elements, the monolayer sets the other's, and no further compound is considered. A method in which the monolayer is unstable against its elements has no such limits. Heights count from the bent sheet, and nearest atoms are in Å from the defect's middle, with z along the normal. Moments are Hirshfeld's. A small v is a vacancy.", "notes": ["At the charge +2, HSE06 didn't hold a further hole at the defect.", "At the charge -2, r²SCAN+rVV10 didn't hold a further electron at the defect.", "In HSE06 the charge +1 is stable over less than 0.15 eV, which is within the method's error."], "host_values": {"lattice_constants_Å": {"HSE06": [3.15], "r²SCAN+rVV10": [3.172], "rev-vdW-DF2": [3.17]}, "bonds_in_HSE06_Å": {"Mo–S": [2.39]}, "band_gap_eV": {"HSE06": 2.22, "screened hybrid": 2.75, "r²SCAN+rVV10": 1.77, "rev-vdW-DF2": 1.73, "r²SCAN+rVV10 with spin–orbit coupling": 1.73, "G₀W₀ from r²SCAN, on HSE06's structure": 2.49}, "valence_band_from_the_vacuum_eV": {"HSE06": -6.38, "screened hybrid": -6.66, "r²SCAN+rVV10": -6.16, "rev-vdW-DF2": -6.16, "r²SCAN+rVV10 with spin–orbit coupling": -6.12}, "static_screening_length_in_r²SCAN+rVV10_Å": 42.2, "formation_energy_eV_per_formula_unit": {"HSE06": -2.92, "r²SCAN+rVV10": -2.78, "rev-vdW-DF2": -2.68}}, "formation_energy_when_neutral_eV": {"from solid Sb (R-3m) and α-S": {"HSE06": 2.51, "r²SCAN+rVV10": 2.55, "rev-vdW-DF2": 2.43}, "on the two limits": "They are lower bounds, since a guest's own compounds with the host's elements may form first, which can raise them by several eV.", "Mo-rich, with Sb from solid Sb (R-3m)": {"HSE06": 1.05, "r²SCAN+rVV10": 1.16, "rev-vdW-DF2": 1.09}, "S-rich, with Sb from solid Sb (R-3m)": {"HSE06": 2.51, "r²SCAN+rVV10": 2.55, "rev-vdW-DF2": 2.43}}, "charge_with_the_Fermi_level_at_mid_gap": {"HSE06": "-1", "screened hybrid": "-1", "r²SCAN+rVV10": "-1", "rev-vdW-DF2": "-1"}, "charges_stable_within_the_gap": {"HSE06": [1, 0, -1], "screened hybrid": [1, 0, -1]}, "charge_transition_levels": [{"transition": "(+1/0)", "from_the_vacuum_eV": {"HSE06": -6.35, "screened hybrid": -6.32, "r²SCAN+rVV10": -6.33, "rev-vdW-DF2": -6.34, "r²SCAN+rVV10 with spin–orbit coupling": -6.34}, "above_the_valence_band_eV": {"HSE06": 0.03, "screened hybrid": 0.34, "r²SCAN+rVV10": -0.17, "rev-vdW-DF2": -0.18, "r²SCAN+rVV10 with spin–orbit coupling": -0.22}, "below_the_conduction_band_eV": {"HSE06": 2.2, "screened hybrid": 2.42, "r²SCAN+rVV10": 1.94, "rev-vdW-DF2": 1.9, "r²SCAN+rVV10 with spin–orbit coupling": 1.95}}, {"transition": "(0/-1)", "from_the_vacuum_eV": {"HSE06": -5.43, "screened hybrid": -5.4, "r²SCAN+rVV10": -5.42, "rev-vdW-DF2": -5.43, "r²SCAN+rVV10 with spin–orbit coupling": -5.41}, "above_the_valence_band_eV": {"HSE06": 0.94, "screened hybrid": 1.26, "r²SCAN+rVV10": 0.74, "rev-vdW-DF2": 0.73, "r²SCAN+rVV10 with spin–orbit coupling": 0.72}, "below_the_conduction_band_eV": {"HSE06": 1.28, "screened hybrid": 1.5, "r²SCAN+rVV10": 1.03, "rev-vdW-DF2": 1.0, "r²SCAN+rVV10 with spin–orbit coupling": 1.01}}], "agreement_of_the_methods": "HSE06, r²SCAN+rVV10 and rev-vdW-DF2 agree on the sign of the formation energy from the elements, and span 0.12 eV, or 5% of the largest. HSE06, screened hybrid, r²SCAN+rVV10 and rev-vdW-DF2 agree on its charge at mid-gap. From the vacuum, the 4 functionals' (+1/0) levels span 0.03 eV, or 1% of HSE06's gap. From the vacuum, the 4 functionals' (0/-1) levels span 0.03 eV, or 1% of HSE06's gap.", "states": [{"charge": 1, "method": "HSE06", "net_spin_μB": 2, "structure": "One Sb lies 0.61 Å outwards from a site of S, with 3 Mo at 2.83 Å.", "largest_moments_μB": ["Sb 0.45", "Mo 0.28", "Mo 0.28", "Mo 0.28"], "Bader_charges_e": ["Sb +0.39"], "one_electron_levels_in_the_gap_eV": {"HSE06": ["0.64 (×2): down, empty, 49% on Mo, 29% on S, 22% on Sb"], "r²SCAN+rVV10 with spin–orbit coupling": ["0.16: empty", "0.27: empty"]}, "charge_correction_eV": 0.79, "nearest_atoms": ["Sb 0.00 0.00 2.14", "Mo 0.00 -1.81 -0.04", "Mo 1.56 0.90 -0.04", "Mo -1.57 0.90 -0.04", "S 0.00 0.00 -1.57", "S 1.57 -2.71 1.54", "S 3.13 -0.01 1.54", "S 1.56 2.72 1.54", "S -3.13 -0.01 1.54", "S -1.57 -2.71 1.54", "S -1.56 2.72 1.54"], "next_states_found": [{"higher_by_eV": {"HSE06": 0.09}, "net_spin_μB": 0, "structure": "One Sb lies 0.61 Å outwards from a site of S, with 3 Mo at 2.81 (×2) and 2.84 Å. Its moments are opposed (a broken-symmetry state), so this isn't a true gap between multiplets."}]}, {"charge": 0, "method": "HSE06", "net_spin_μB": 1, "structure": "One Sb lies 0.53 Å outwards from a site of S, with 3 Mo at 2.75 and 2.79 (×2) Å.", "largest_moments_μB": ["Mo 0.27", "Mo 0.26", "Sb 0.21"], "Bader_charges_e": ["Sb +0.25"], "one_electron_levels_in_the_gap_eV": {"HSE06": ["0.08: up, filled, 64% on Mo, 27% on S, 10% on Sb", "0.15: down, filled, 58% on Mo, 28% on S, 15% on Sb", "0.85: down, empty, 50% on Mo, 28% on S, 22% on Sb"], "r²SCAN+rVV10 with spin–orbit coupling": ["0.09 (×2): filled", "0.41: empty"]}, "nearest_atoms": ["Sb 0.00 0.00 2.09", "Mo -0.08 -1.84 -0.01", "Mo -1.63 0.85 -0.01", "Mo 1.57 0.90 0.01", "S -0.03 -0.02 -1.51", "S 1.52 -2.72 1.55", "S -1.59 2.68 1.55", "S -1.64 -2.75 1.55", "S -3.20 -0.04 1.55", "S 1.56 2.72 1.56", "S 3.14 -0.01 1.56"]}, {"charge": -1, "method": "HSE06", "net_spin_μB": 0, "structure": "One Sb lies 0.46 Å outwards from a site of S, with 3 Mo at 2.73 Å.", "Bader_charges_e": ["Sb +0.13"], "one_electron_levels_in_the_gap_eV": {"HSE06": ["0.32 (×2): filled, 55% on Mo, 28% on S, 17% on Sb"], "r²SCAN+rVV10 with spin–orbit coupling": ["0.02 (×2): filled", "0.23 (×2): filled", "0.35 (×2): filled"]}, "charge_correction_eV": 0.75, "nearest_atoms": ["Sb 0.00 0.00 2.03", "Mo 0.00 -1.85 0.03", "Mo -1.61 0.93 0.03", "Mo 1.61 0.93 0.03", "S 0.00 0.00 -1.46", "S 1.59 -2.74 1.57", "S 3.17 0.00 1.57", "S -1.59 -2.75 1.57", "S -1.58 2.75 1.57", "S 1.58 2.75 1.57", "S -3.17 0.00 1.57"]}], "run_times": ["r²SCAN+rVV10 single point in our DFT code (48 atoms): 16 s on 4 vCPUs (AMD EPYC).", "r²SCAN+rVV10 rough relaxations of the search, up to eight in turn, in our DFT code, 15 runs (48 atoms): 25 to 874 s each on 4 vCPUs (AMD EPYC, Intel Xeon).", "relaxations with a learned potential, and not DFT (48 atoms): 9 s on one shared H100.", "relaxations with the learned potential PET-MAD, and not DFT (48 atoms): 123 s on 16 vCPUs (AMD EPYC).", "r²SCAN+rVV10 single point in our DFT code, 5 runs (108 atoms): 25 to 63 s each on 16 vCPUs (AMD EPYC).", "r²SCAN+rVV10 relaxation in our DFT code, 7 runs (108 atoms): 39 to 203 s each on 16 vCPUs (AMD EPYC, Intel Xeon).", "HSE06 single point in our DFT code (108 atoms): 13 s on one H200.", "HSE06 relaxation in our DFT code, 4 runs (108 atoms): 12 to 23 s each on one H200.", "HSE06 relaxation in our DFT code, 2 runs (108 atoms): 13 to 22 s each on one H100.", "HSE06 search for a lower electronic state in our DFT code (108 atoms): 30 s on one H100.", "r²SCAN+rVV10 search for a lower electronic state in our DFT code, 4 runs (108 atoms): 152 to 512 s each on 16 vCPUs (AMD EPYC).", "screened hybrid single point in our DFT code (108 atoms): 22 s on one H200.", "screened hybrid single point with a search for a lower electronic state in our DFT code, 2 runs (108 atoms): 28 to 66 s each on one H200.", "rev-vdW-DF2 single point in our DFT code (108 atoms): 21 s on 16 vCPUs (AMD EPYC).", "rev-vdW-DF2 relaxation with a search for a lower electronic state in our DFT code, 3 runs (108 atoms): 43 to 124 s each on 16 vCPUs (AMD EPYC).", "r²SCAN+rVV10 spin–orbit single point in our DFT code (108 atoms): 10 s on one H200.", "r²SCAN+rVV10 spin–orbit single point with a search for a lower electronic state in our DFT code, 2 runs (108 atoms): 26 to 34 s each on one H200.", "HSE06 search for a lower electronic state in our DFT code, 2 runs (108 atoms): 31 to 41 s each on one H200.", "screened hybrid single point with a search for a lower electronic state in our DFT code (108 atoms): 84 s on one H100.", "r²SCAN+rVV10 spin–orbit single point with a search for a lower electronic state in our DFT code (108 atoms): 17 s on one H100."]}